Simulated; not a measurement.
{"formula": "WFe4Pt5", "space_group": "P4/mmm", "property": "plasma frequency and Fermi velocity", "method": {"name": "r²SCAN", "program": "The DFT code and BoltzTraP2 26.3.1", "known_error": "In our tests on 28 metals, its plasma frequencies missed the measured ones by 13% in the median and were mostly too high, most of all in the magnets Fe and FeSn, at 1.7 and 2.6 times the measured."}, "notes": ["BoltzTraP2 interpolated the bands from 1404 irreducible k-points. The sums over the Fermi surface are at 300 K, without spin–orbit coupling. The plasma frequency is Drude's, unscreened. All electrons are taken to have one mean free path λ, which isn't calculated. Correlations that make electrons heavier are left out.", "These are the figures of the magnetic order that is given, and can change much with that order.", "The remaining notes are on the crystal's structure and ground state.", "r²SCAN puts the magnetic metals Cr, Fe and Co too low in energy beside many of their compounds, so one that has been made can seem unstable, most of all where that element is among its competing phases.", "r²SCAN can give a metal moments that are too large, or that the real one lacks, and can choose the wrong order."], "caution": "The crystal's structure or ground state is in some doubt; see the notes after the results.", "structure": {"cell": {"a": 2.735, "c": 18.991}, "sites": [["W", "1a", 0, 0, 0], ["Fe", "2g", 0, 0, 0.2063], ["Fe", "2g", 0, 0, 0.402], ["Pt", "1d", 0.5, 0.5, 0.5], ["Pt", "2h", 0.5, 0.5, 0.1045], ["Pt", "2h", 0.5, 0.5, 0.304]], "relaxed_in": "r²SCAN", "starting_structure": "a calculated one from the Alexandria database"}, "values": {"plasma_frequency_eV": 4.8, "rms_fermi_velocity_1e5_m_per_s": 4.68, "resistivity_times_mean_free_path_1e-16_ohm_m2": 10.9, "lowest_plasma_frequency_eV": 2.43, "highest_plasma_frequency_eV": 5.62, "resistivity_times_mean_free_path_along_best_axis_1e-16_ohm_m2": 7.92, "resistivity_times_mean_free_path_along_worst_axis_1e-16_ohm_m2": 42.2}, "ground_state": {"method": "r²SCAN", "program": "dft", "energy_above_hull_meV_per_atom": 11, "magnetic_order": "antiferromagnetic", "kind_of_order_is_decided_in_this_method": false}, "notes_on_the_results": {"notes": ["The plasma frequency is 5.62 eV in the ab plane and 2.43 along c, with a root mean square of 4.80. On their own k-mesh, these sums have 0.57 states per eV and atom at the Fermi level.", "The resistivity times λ is 7.92 × 10⁻¹⁶ Ω m² in the ab plane and 42.2 along c, with a harmonic mean of 10.9.", "The remaining notes are on the crystal's structure and ground state.", "The magnetic order is undecided, since the lowest states are too close to rank with confidence."]}, "run_times": {"this_property": ["r²SCAN single point with band energies, 21 runs (20 atoms, 338 k-points, spin-polarised): from 52 s (bands at 49 k-points) to 95 s (bands at 234 k-points) on 16 vCPUs (AMD EPYC), summing to 27 min.", "BoltzTraP2, band interpolation and Boltzmann transport, 5 runs (20 atoms, 56 bands): from 9 s (49 irreducible k-points) to 41 s (1,404 irreducible k-points) on 4 vCPUs (AMD EPYC), summing to 97 s.", "Together these used 7.4 vCPU-hours."]}}